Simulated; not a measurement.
{"formula": "AgBiGe2S6", "space_group": "C2/c", "property": "spin–orbit splittings at the band edges", "method": {"name": "r²SCAN with spin–orbit coupling", "program": "dft", "known_error": "In our tests on 11 semiconductors with no atom heavier than tellurium, r²SCAN's split-off energies were typically 5% under the measured ones (in Carrier and Wei, arXiv:cond-mat/0403409), while its gaps are usually too narrow, and its spin splittings have had only one test against measurement (Sakano et al., arXiv:1205.3005)."}, "notes": ["The bands, and so the gap, were made self-consistent with spin–orbit coupling, with no atom moved.", "The crystal has an inversion, which with time reversal keeps every level twofold, so no band's spins are split.", "Coordinates of k are in the reciprocal axes of the conventional cell.", "The remaining notes are on the crystal's structure and ground state.", "r²SCAN puts Cu's and Ag's filled d levels too high, so such a compound's gap is typically 0.6 to 1.1 eV too narrow, and can close.", "With spin–orbit coupling a gap in r²SCAN is usually too narrow, so it needn't be nearer the real one than the gap without."], "values": {"r²SCAN_gap_without_the_coupling_eV": 1.38, "r²SCAN_gap_with_the_coupling_eV": 1.15, "valence_top_at": "zone-boundary point k = (1, 0, 0)", "conduction_bottom_at": "zone-boundary point k = (0.5, 0.5, −0.5)", "valence_spin_splitting_meV": 0, "valence_spin_splitting_coefficient_α_eV_Å": 0, "conduction_spin_splitting_meV": 0, "conduction_spin_splitting_coefficient_α_eV_Å": 0}, "structure": {"cell": {"a": 12.737, "b": 11.858, "c": 6.529, "beta": 106.1}, "sites": [["Ag", "4e", 0, 0.1981, 0.25], ["Bi", "4e", 0, 0.6232, 0.25], ["Ge", "8f", 0.2024, 0.0771, 0.7621], ["S", "8f", 0.1178, 0.4195, 0.1737], ["S", "8f", 0.135, 0.0698, 0.046], ["S", "8f", 0.1361, 0.2366, 0.6006]], "relaxed_in": "r²SCAN", "starting_structure": "a calculated one from the Alexandria database"}, "ground_state": {"method": "r²SCAN", "program": "dft", "energy_above_hull_meV_per_atom": 53, "magnetic_order": "none"}, "notes_on_the_results": {"notes": ["Without the coupling, neither edge is a threefold level that lies clear of the other bands, so no split-off energy is given."]}, "run_times": {"this_property": ["r²SCAN+SOC single point with band energies (20 atoms, 24 k-points, with a search for the band edges over many further k-points): 21 s on 16 vCPUs (AMD EPYC)."]}}